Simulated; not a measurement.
{"formula": "Li4AmSb2", "space_group": "R-3m", "property": "Mössbauer parameters", "of": {"nucleus": "121Sb"}, "method": {"name": "r²SCAN", "program": "dft", "known_error": "In our tests its isomer shifts missed 16 measured ones by 0.5 mm/s on average, and its quadrupole couplings missed 83 measured ones of various elements, three of them Sb's, by 10% in the median."}, "notes": ["The parameters are for atoms at rest. The coupling is eQVzz, for a tabulated quadrupole moment Q of −543 mb (Stone, IAEA, INDC(NDS)-0833, 2021).", "The hyperfine field rests on the calculated magnetic order, leaves out its orbital and dipolar parts, and isn't given as a value. At Sb in Pd₂MnSb it was 15% too large (Phys. Rev. C 13, OSTI 7362589).", "The isomer shift is against InSb, from the density at the nucleus by a straight line that is fitted to measured shifts. In our tests that line put InSb itself at +0.47 mm/s, and not at zero. How well it ranks similar crystals hasn't been tested.", "Spin–orbit coupling is left out, which can move the gradients at and beside Am and Sb. In our tests it moved some heavy elements' by next to nothing, and Bi's in Bi₂Se₃ by over half.", "The gradients are those of the magnetic state, whose order, uneven filling of the orbitals or slight distortion can give a site a gradient or an asymmetry that the structure's symmetry forbids.", "The remaining notes are on the crystal's structure and ground state.", "Nearly all the compounds of Am from which the hull is built are copies of like elements' compounds, so a missing competing phase is likelier than usual.", "A partly filled 5f shell has several states in r²SCAN, and a calculation can end in one that is up to 0.1 eV per atom above the lowest, with another gap and another ranking of the magnetic orders. In our tests, r²SCAN's volumes for metals with moments on americium ran from 4 to 15% too large. In our tests against measurement, r²SCAN bound trivalent americium too weakly, by about 0.8 eV for each Am atom, and tetravalent by 0.4. So it can make americium divalent where it really isn't.", "The ground state's moments on americium are the spins alone, without the orbital moments that spin–orbit coupling brings. In trivalent americium, the usual kind, the orbital moment cancels the spin, so americium may really have no moment.", "DFT can miss strong correlation in the 5f bands of americium, so the real states at the Fermi level may be quite different.", "r²SCAN can give a metal moments that are too large, or that the real one lacks, and can choose the wrong order."], "values": {"sites": {"Sb": {"isomer_shift_mm_per_s": 1.8, "quadrupole_coupling_mm_per_s": -1.16, "Vzz_1e21_V_per_m2": 2.65, "asymmetry": 0, "Vzz_axis": "along c (towards a neighbouring Li)", "contact_hyperfine_field_T": null}}}, "structure": {"cell": {"a": 4.669, "c": 24.738}, "sites": [["Li", "6c", 0, 0, 0.1364], ["Li", "6c", 0, 0, 0.425], ["Am", "3a", 0, 0, 0], ["Sb", "6c", 0, 0, 0.2512]], "relaxed_in": "r²SCAN", "starting_structure": "a guess, made by putting other elements into another crystal's structure, with its cell estimated from like compounds, by learned potentials and a fit to DFT's volumes"}, "ground_state": {"method": "r²SCAN", "program": "dft", "energy_above_hull_meV_per_atom": 13, "magnetic_order": "ferromagnetic"}, "notes_on_the_results": {"notes": ["At Sb the calculation gives a contact hyperfine field of −15.3 T, counted as positive along the crystal's net spin moment.", "By Löwdin's projections, Sb's valence shell holds 1.53 s and 4.46 p electrons, of which the p orbital along the axis of Vzz holds 1.48 electrons, and the two across it 1.49 each on average. These counts move charge from anions to cations, so they compare only between sites with like neighbours, and to about 0.03 electron. So small an imbalance says little about the gradient. In a few test crystals an s electron was worth about −19 mm/s of shift, and a p electron +1.", "The remaining notes are on the crystal's structure and ground state.", "Spin–orbit coupling takes the ground state's density of states at the Fermi level from 0.12 to 0.41 per eV per atom."]}, "run_times": {"this_property": ["r²SCAN single point with electric field gradients, 2 runs (7 atoms, spin-polarised): 28 s (2,916 k-points) and 38 s (1,372 k-points) on 16 vCPUs (AMD EPYC).", "r²SCAN single point (7 atoms, 578 k-points, spin-polarised): 66 s on 4 vCPUs (AMD EPYC).", "Together these used 22 vCPU-minutes."]}}